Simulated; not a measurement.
{"formula": "Ag2In8Ga", "space_group": "C2/m", "property": "plasma frequency and Fermi velocity", "method": {"name": "r²SCAN", "program": "The DFT code and BoltzTraP2 26.3.1", "known_error": "In our tests on 28 metals, its plasma frequencies missed the measured ones by 13% in the median and were mostly too high, most of all in the magnets Fe and FeSn, at 1.7 and 2.6 times the measured."}, "notes": ["BoltzTraP2 interpolated the bands from 4784 irreducible k-points. The sums over the Fermi surface are at 300 K, without spin–orbit coupling. The plasma frequency is Drude's, unscreened. All electrons are taken to have one mean free path λ, which isn't calculated. Correlations that make electrons heavier are left out."], "structure": {"cell": {"a": 20.7, "b": 4.39, "c": 5.961, "beta": 84.32}, "sites": [["Ag", "4i", 0.2687, 0, 0.8527], ["In", "4i", 0.0954, 0, 0.6325], ["In", "4i", 0.1411, 0, 0.124], ["In", "4i", 0.2983, 0, 0.3622], ["In", "4i", 0.4629, 0, 0.7289], ["Ga", "2a", 0, 0, 0]], "relaxed_in": "r²SCAN", "starting_structure": "a calculated one from the Alexandria database"}, "values": {"plasma_frequency_eV": 6.33, "rms_fermi_velocity_1e5_m_per_s": 10.1, "resistivity_times_mean_free_path_1e-16_ohm_m2": 12.9, "lowest_plasma_frequency_eV": 5.94, "highest_plasma_frequency_eV": 6.64, "resistivity_times_mean_free_path_along_best_axis_1e-16_ohm_m2": 12.1, "resistivity_times_mean_free_path_along_worst_axis_1e-16_ohm_m2": 14.5}, "ground_state": {"method": "r²SCAN", "program": "dft", "energy_above_hull_meV_per_atom": 54, "magnetic_order": "none"}, "notes_on_the_results": {"notes": ["The plasma frequency is 6.64 eV at 16° from [101], 6.38 along b and 5.94 at 31° from the normal to the ab plane, with a root mean square of 6.33. On their own k-mesh, these sums have 0.37 states per eV and atom at the Fermi level.", "The resistivity times λ is 12.1 × 10⁻¹⁶ Ω m² at 16° from [101], 12.5 along b and 14.5 at 31° from the normal to the ab plane, with a harmonic mean of 12.9."]}, "run_times": {"this_property": ["r²SCAN single point with band energies, 13 runs (11 atoms, 200 k-points): from 10 s (bands at 95 k-points) to 57 s (bands at 1,196 k-points) on 16 vCPUs, summing to 7.9 min.", "BoltzTraP2, band interpolation and Boltzmann transport, 4 runs (11 atoms): from 10 s (10 bands, 95 irreducible k-points) to 23 s (11 bands, 1,721 irreducible k-points) on 4 vCPUs (AMD EPYC), summing to 63 s.", "BoltzTraP2, band interpolation and Boltzmann transport (11 atoms, 11 bands, 4,784 irreducible k-points): 70 s on 32 vCPUs (AMD EPYC).", "Together these used 2.8 vCPU-hours."]}}